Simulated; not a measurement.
{"formula": "Li2CaNpTe4", "space_group": "P2/m", "property": "band gap", "method": {"name": "HSE06, without phonons or spin–orbit coupling", "program": "dft", "known_error": "We have no test on such magnets, and in our tests on four magnetic dioxides of actinides HSE06 missed the measured gap by 0.3 eV on average."}, "notes": ["Whether the gap is direct is judged in the zone of the magnetic cell, which is twice as large as the crystal's primitive cell and folds its bands.", "HSE06 with spin–orbit coupling isn't set up here for magnets.", "Spin–orbit coupling, which is left out, splits a partly filled f shell, and may change this gap markedly.", "The remaining notes are on the crystal's structure and ground state.", "A partly filled 5f shell has several states in r²SCAN, and a calculation can end in one that is up to 0.1 eV per atom above the lowest, with another gap and another ranking of the magnetic orders.", "The ground state's moments on neptunium are the spins alone, without the orbital moments that spin–orbit coupling brings. The real moments on neptunium, and their order, may be quite different, or they may vanish.", "r²SCAN+rVV10 can choose the wrong magnetic order, or give one to a crystal that really has none."], "structure": {"cell": {"a": 7.405, "b": 4.389, "c": 7.574, "beta": 109.45}, "sites": [["Li", "1a", 0, 0, 0], ["Li", "1f", 0, 0.5, 0.5], ["Ca", "1e", 0.5, 0.5, 0], ["Np", "1g", 0.5, 0, 0.5], ["Te", "2m", 0.2442, 0, 0.7377], ["Te", "2n", 0.2426, 0.5, 0.2547]], "relaxed_in": "r²SCAN+rVV10", "starting_structure": "a calculated one from the Alexandria database"}, "values": {"band_gap_eV": 1.14, "gap_type": "indirect", "least_direct_gap_eV": 1.35, "band_gap_with_spin_orbit_eV": null}, "ground_state": {"method": "r²SCAN+rVV10", "program": "dft", "energy_above_hull_meV_per_atom": 71, "band_gap_eV": 0.74, "band_gap_with_spin_orbit_eV": 0.69, "magnetic_order": "antiferromagnetic"}, "run_times": {"this_property": ["HSE06 single point with band energies, 2 runs (16 atoms, 20 k-points, bands at 11 k-points, spin-polarised): 17 to 31 min each on 16 vCPUs.", "PBEsol+U single point, 2 runs (16 atoms, 6 k-points, spin-polarised): 15 s to 2.9 min each on 4 vCPUs (Intel Xeon).", "PBEsol+U search for the lowest filling of the orbitals (16 atoms, 6 k-points, spin-polarised, light settings): 5.9 min on 4 vCPUs (Intel Xeon).", "Together these used 13 vCPU-hours."]}}